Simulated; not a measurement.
{"formula": "CaLaN", "space_group": "P4/nmm", "property": "magnetic moments under pressure", "method": {"name": "r²SCAN+rVV10, from cells of slightly less and more volume with the shape and atoms relaxed, at 0 K", "program": "dft", "known_error": "In our tests of r²SCAN on three strongly magnetic metals, the net moment's fall with pressure was within 12% of the measured one in two of them, but three times too small in YFe₂, and in 29 crystals whose d ln m/d ln V was 1 or more, another meta-GGA found no magnetic order in half, and typically differed by a factor of two in the rest."}, "notes": ["Its molecules, chains or layers are only weakly bound to one another, so the modulus, and any slope per GPa, is rough."], "caution": "Some of these results are doubtful; see the notes after them.", "structure": {"origin_choice": 2, "cell": {"a": 3.788, "c": 10.3}, "sites": [["Ca", "2c", 0.25, 0.25, 0.1377], ["La", "2c", 0.25, 0.25, 0.6171], ["N", "2c", 0.25, 0.25, 0.376]], "relaxed_in": "r²SCAN+rVV10", "starting_structure": "a calculated one from the Alexandria database"}, "values": {"log_moment_slope_with_log_volume": -1.29, "hydrostatic_bulk_modulus_GPa": 51.9}, "ground_state": {"method": "r²SCAN+rVV10", "program": "dft", "energy_above_hull_meV_per_atom": 57, "magnetic_order": "ferromagnetic", "kind_of_order_is_decided_in_this_method": false}, "notes_on_the_results": {"notes": ["With 2% less and more volume (steps of 0.02 in ln V), and the shape and atoms relaxed, in the same magnetic order, the pressure changes by +1.09 and −0.99 GPa, which is a bulk modulus of 51.9 GPa. Each 1% of volume changes a by 0.27% and c by 0.46%.", "The integral of the spin density's size, which is 0.13 μB per atom, changes by +3.06% when squeezed and by −2.09% when stretched, so d ln m/d ln V is −1.29. The net moment changes by +0.013 and −0.011 μB per formula unit.", "Its elastic constants didn't settle whether the structure is mechanically stable, and these results are for it with its symmetry kept.", "The remaining notes are on the crystal's structure and ground state.", "The magnetic order is undecided, since no order with opposed spins was tried. DFT often gives a metal weak moments that the real one lacks, so this one's may not be real."]}, "run_times": {"this_property": ["r²SCAN+rVV10 relaxation in a fixed cell, 5 runs (6 atoms, 588 k-points, spin-polarised): from 14 s (1 step) to 29 s (5 steps) on 16 vCPUs (AMD EPYC), summing to 1.8 min."]}}